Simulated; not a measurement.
{"formula": "ZnGaAl", "space_group": "C2/m", "property": "electric field gradients and quadrupole couplings", "method": {"name": "r²SCAN", "program": "dft", "known_error": "In our tests on 74 crystals, 83 quadrupole couplings of various elements lay typically 10% from the measured ones, and within 25% four times in five, though small ones can be far off."}, "notes": ["The gradients are for atoms at rest. Vzz is the tensor's principal value of largest size. A coupling is the size of eQVzz/h, for the isotope's tabulated quadrupole moment Q (Stone, IAEA, INDC(NDS)-0833, 2021)."], "caution": "Some of these results are doubtful; see the notes after them.", "values": {"sites": {"Zn": {"Vzz_1e21_V_per_m2": -2.08, "asymmetry": 0.08, "isotope": "67Zn", "quadrupole_coupling_size_MHz": 6.12, "highest_NQR_line_MHz": 1.83}, "Ga": {"Vzz_1e21_V_per_m2": -2.57, "asymmetry": 0.22, "isotope": "69Ga", "quadrupole_coupling_size_MHz": 10.6, "highest_NQR_line_MHz": 5.37}, "Al": {"Vzz_1e21_V_per_m2": 0.6, "asymmetry": 0.96, "Vzz_axis": "towards a neighbouring Al", "isotope": "27Al", "quadrupole_coupling_size_MHz": 2.13, "highest_NQR_line_MHz": 0.567}}}, "structure": {"cell": {"a": 5.855, "b": 5.619, "c": 6.118, "beta": 103.92}, "sites": [["Zn", "4i", 0.1646, 0, 0.6874], ["Ga", "4i", 0.3207, 0, 0.3203], ["Al", "4g", 0, 0.2537, 0]], "relaxed_in": "r²SCAN", "starting_structure": "a calculated one from the Alexandria database"}, "ground_state": {"method": "r²SCAN", "program": "dft", "energy_above_hull_meV_per_atom": 60, "magnetic_order": "none"}, "notes_on_the_results": {"notes": ["By Löwdin's projections, Al's p orbital along the axis of Vzz holds 0.72 electrons, and the two across it 0.78 each on average. These counts move charge from anions to cations, so they compare only between sites with like neighbours, and to about 0.03 electron. In our tests an imbalance of under 0.2 electron followed the gradient poorly.", "At Zn and Ga, a coarser mesh of k-points may change the gradient by up to a quarter, or by 0.04 × 10²¹ V/m² where it is small.", "Where the asymmetry is near 1, Vzz's sign and axis say little."]}, "run_times": {"this_property": ["r²SCAN single point with electric field gradients, 2 runs (6 atoms): 6 s (2,023 k-points) and 31 s (4,356 k-points) on 16 vCPUs.", "r²SCAN single point (6 atoms, 1,008 k-points): 24 s on 4 vCPUs (Intel Xeon).", "Together these used 11 vCPU-minutes."]}}